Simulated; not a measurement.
{"formula": "La8Ga2Al", "space_group": "C2/m", "property": "Bader charges", "method": {"name": "r²SCAN, with Bader's analysis of the density", "program": "our DFT code", "known_error": "In our tests on over 100 crystals, our DFT code's and VASP's mean charges of an element differed by 0.01 e in the median, and by about 0.3 e at most, in perchlorates, where our DFT code's match a calculation with all the electrons."}, "notes": ["Sites are numbered by element in the order of the structure's list, and are given only where an element's atoms differ by 0.05 e or more.", "A Bader charge is not an oxidation state: in a salt it's usually smaller, and in an alloy it also counts how the atoms share the space.", "Our own script averages the atoms' charges, and gives any maximum of the density on a bond between two like atoms of a non-metal or metalloid to those atoms.", "Electrons between the atoms, as in an electride, count as an atom's unless the density has a maximum there."], "structure": {"cell": {"a": 8.919, "b": 14.661, "c": 5.847, "beta": 114.13}, "sites": [["La", "4g", 0, 0.23, 0], ["La", "4i", 0.4033, 0, 0.1981], ["La", "8j", 0.1924, 0.1121, 0.5595], ["Ga", "4h", 0, 0.3052, 0.5], ["Al", "2a", 0, 0, 0]], "relaxed_in": "r²SCAN", "starting_structure": "a calculated one from the Alexandria database"}, "values": {"mean_charges_e": {"La": 0.62, "Ga": -1.7, "Al": -1.58}, "charges_of_unlike_sites_e": {"La1": 0.88, "La2": 0.52, "La3": 0.55}, "mean_basin_volumes_Å3": {"La": 30.4, "Ga": 34.1, "Al": 37.6}}, "ground_state": {"method": "r²SCAN", "program": "our DFT code", "energy_above_hull_meV_per_atom": 87, "magnetic_order": "none"}, "run_times": {"this_property": ["Our DFT code, r²SCAN single point with Bader charges (11 atoms, 280 k-points): 28 s on 16 vCPUs (Intel Xeon)."]}}